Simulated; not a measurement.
{"stack_from_the_bottom_up": "Ru(10-10) | about 7.5 O atoms per nm² | Ru(10-10)", "subject": "The electrical resistance and the adhesion of a join that holds foreign atoms, such as an etch, a precursor or the air leaves, as at the floor of a via in a chip's wiring.", "series": ["Conductors on both sides of about 7.5 O atoms per nm² (what changes is the conductor)", "O between two crystals of Ru(10-10) (what changes is its amount)", "About 7.5 foreign atoms per nm² between two crystals of Ru(10-10) (what changes is their element)"], "method": {"structure": "Plane-wave PAW r²SCAN in our DFT code, at 0 K, with a smooth cutoff centred on 540 eV and no spin–orbit coupling. The slab has 102 atoms and 58 Å², with vacuum beyond it and a dipole correction. Its crystals share one plane lattice, at which each bulk was relaxed along the normal. Each lead's outer planes keep that bulk's spacing, and the upper ones move as one block. The rest was relaxed with 16 k-points in the plane and 0.2 eV of Gaussian smearing, without spin.", "search": "The learned potentials PET-MAD-XS and PET-MAD proposed forms, in 1,710 relaxations and short anneals. Those varied each crystal's translation and twin, the foreign atoms' places, and the number of each lead's atoms at its face (by whole formula units), which come from or go to its bulk. 2 of 4 independent searches ended within 0.01 J/m² of PET-MAD's lowest. r²SCAN relaxed 12 forms, and the lowest that kept both leads' crystals whole is given. The faces, their orientation and the repeat were chosen, and the foreign atoms were kept at the join and from forming a gas's molecules, so their loss wasn't tried.", "resistance": "Landauer transmission at zero bias between two semi-infinite perfect crystals, from plane-wave PAW DFT in our DFT code, in r²SCAN, PBEsol and LAK (the meta-GGA of Lebeda, Aschebrock and Kümmel), all on one structure. The junction's potential comes from a slab of 192 atoms, with about 15 Å or more of each crystal, k-points that span 38 Å or more, a Gaussian smearing of 0.1 eV and no search for lower electronic states. Each crystal's potential comes from a bulk run of its own. The plane waves fade out smoothly around 540 eV in r²SCAN, 510 eV in PBEsol and 570 eV in LAK. The conductance per area, G, is averaged over the electrons' energies at 300 K, with the atoms at rest, and is summed over 86 inequivalent k-points in r²SCAN, on a fixed mesh of 14×12. With G₁ and G₂ the perfect crystals' ballistic conductances, the specific resistance is 1/G − (1/G₁ + 1/G₂)/2, a formula that takes the arriving electrons' directions to be randomised. 1 fΩ m² is 10⁻¹⁵ Ω m².", "adhesion": "The work of separation is the least that was found for a cut at the join, with the foreign atoms free to take any place on either face, so a fast crack may need more. The leads' atoms only relax after each such move, though that can rebuild a face. None comes from or goes to the bulk on parting, so the faces keep any vacancies of the join. The potentials relaxed 919 partings, and r²SCAN their best 6. Those came from two independent searches, whose works differed by 0.09 J/m² (2.2%). They tried other places for the foreign atoms only in cuts that ran among them or within about a plane of the nearest, though then from any depth, and only relaxed the other cuts. Each half keeps the stack's plane lattice, and was shaken and relaxed by r²SCAN, with no other search for reconstructions. The energies are single points with 30 k-points and 0.15 eV of smearing, extrapolated to none, each with a search for lower electronic states, which tries other magnetic orders in r²SCAN only. PBEsol and RPBE use r²SCAN's structures, scaled evenly to their own mean volume of the two leads."}, "checks_and_errors": {"resistance": "This method missed its lab check. On sharp joins of 27 pairs of elemental metals, the main method differed from the resistances measured in cold, mostly sputtered multilayers by a factor of 1.8 on average, with 16 too high, and several off by over threefold. A magnet counted by a quarter of the sum of its two spins' resistances. Without the 4 pairs that mix most in those samples the mean factor was 1.6. Where two pairs' measurements differ by over 75%, it ordered them rightly 83% of the time. Through a layer of h-BN it was many orders of magnitude under the one measurement, whose transferred sheet may not have been in clean contact. We found no usable measurement for a conducting liner, a residue or a compound's join. As a second code, SIESTA with TBtrans repeated 88 of our smaller junctions in PBEsol, on the same structures and by the same formula. Of those, 53 had a liner or residue, and 81 were drawn at random. It gave no result on 2 more. It hadn't finished 2 more. Our DFT code's whole resistance differed from SIESTA's by a median 1.9%, and by at most 17%.", "adhesion": "Works of adhesion missed our lab check, on 12 similar pairs, nearly all with Cu. Clean cells at 0 K differed from the measurements, most of which were made hot, by 99% of their size on average (10 too high).", "our_tests_of_these_stacks": "In 12 stacks, longer leads with refined k-points moved the resistance by under 4%, but by 9% through graphene. In eight, denser k-points moved the work by under 1%. The structure is far less sure. Nearly tied forms have differed twofold in resistance. In ten such joins a repeat of 1.6 to 2 times the area, with nearly the same amount, changed the resistance by a median 11% and by up to 33%. It changed the work by a median 11% and by up to 43%, except that the weakest join's doubled. Those changes include any misses of the searches. In 12 drawn at random, a search of twice the effort from another seed ended over 0.01 J/m² lower twice and higher twice, by up to 0.09 J/m² (about 4% of a typical work). ", "limits": "A join with foreign atoms is in the lowest form that was found with the conductors' faces free to rearrange, and not as a process would leave it. Leads of one conductor are aligned or twinned, so their clean join has no ordinary grain boundary and little or no resistance, whereas two conductors' has its own. The repeat is too small for wide islands. Semilocal functionals can make an oxide or a halide conduct too well."}, "layers_in_r²SCAN": {"lower Ru": {"crystal": "hcp", "surface_cells": 5, "principal_strains_in_the_plane_percent": [0.0, 0.0], "strain_along_the_normal_percent": 0.0}, "O": {"atoms": {"O": 4}, "atoms_per_nm2": 6.9, "range_of_their_heights_A": 2.25}, "upper Ru": {"crystal": "hcp", "surface_cells": 5, "principal_strains_in_the_plane_percent": [0.0, 0.0], "strain_along_the_normal_percent": 0.0, "least_angle_between_its_closest_rows_and_those_of_the_crystal_below_deg": 0}, "the_conductor's_atoms_at_the_join_beyond_two_perfect_faces": -2}, "resistance": {"by_method": {"r²SCAN": {"specific_resistance_fOhm_m2": 0.702, "conductance_per_fOhm_m2": 0.7098, "perfect_crystal's_ballistic_conductance_per_fOhm_m2": 1.41, "percent_of_channels_reflected": 49.8, "change_in_the_resistance_on_every_other_k_point_percent": 1.0}, "PBEsol": {"specific_resistance_fOhm_m2": 0.695, "conductance_per_fOhm_m2": 0.7116, "perfect_crystal's_ballistic_conductance_per_fOhm_m2": 1.41, "percent_of_channels_reflected": 49.5, "change_in_the_resistance_on_every_other_k_point_percent": 1.1}, "LAK": {"specific_resistance_fOhm_m2": 0.715, "conductance_per_fOhm_m2": 0.7041, "perfect_crystal's_ballistic_conductance_per_fOhm_m2": 1.42, "percent_of_channels_reflected": 50.3, "change_in_the_resistance_on_every_other_k_point_percent": 1.1}}, "range_across_methods_as_percent_of_their_mean": 2.8, "what_it_adds_to_a_via_of_10_by_10_nm_in_r²SCAN_ohm": 7.02}, "adhesion": {"the weakest cut": {"work_of_separation_J_m2": {"r²SCAN": 4.02, "PBEsol": 4.29, "RPBE": 3.07}, "O_atoms_on_each_half": {"lower": 2, "upper": 2}, "outer_layers_of_each_relaxed_half_ending_at_its_face": {"lower": "5 Ru / 5 Ru / 5 Ru / 4 Ru / 2 O", "upper": "5 Ru / 5 Ru / 5 Ru / 4 Ru / 2 O"}, "work_functions_of_the_parted_faces_in_r²SCAN_eV": {"lower half": 5.13, "upper half": 5.13}}}, "other_low_forms": [{"r²SCAN_energy_over_the_given_form_J_m2": 0.03, "r²SCAN_specific_resistance_fOhm_m2": 0.719}, {"r²SCAN_energy_over_the_given_form_J_m2": 0.114, "r²SCAN_specific_resistance_fOhm_m2": 0.61}], "with_copper_for_comparison": {"Cu(111) | about 7.5 O atoms per nm² | Cu(111)": {"specific_resistance_fOhm_m2": {"r²SCAN": 1.27, "PBEsol": 1.19, "LAK": 1.32}, "work_of_separation_J_m2": {"r²SCAN": 1.55, "PBEsol": 1.49, "RPBE": 0.67}}}, "bonds_and_charges_in_r²SCAN": {"O": {"its_atoms": {"O": {"atoms": 4, "mean_bader_charge_e": -0.9, "mean_hirshfeld_moment_muB": 0.0}}, "their_neighbours": {"O-O": {"shortest_A": 2.56}, "O-Ru": {"shortest_A": 1.96, "within_2.53_A": {"for_each_atom": 3.5, "mean_A": 2.0}}}, "the_leads'_atoms_within_its_range_of_heights": {"Ru": {"atoms": 8, "mean_bader_charge_e": 0.2, "mean_hirshfeld_moment_muB": 0.0}}, "the_leads'_atoms_that_it_touches_beyond_that_range": {"Ru": {"atoms": 8, "mean_bader_charge_e": 0.23, "mean_hirshfeld_moment_muB": 0.0}}}, "the leads' deeper relaxed planes": {"lower Ru": {"Ru": {"atoms": 16, "mean_bader_charge_e": 0.0, "mean_hirshfeld_moment_muB": 0.01}}, "upper Ru": {"Ru": {"atoms": 20, "mean_bader_charge_e": 0.0, "mean_hirshfeld_moment_muB": 0.0}}}, "net_bader_charge_e_per_nm2": {"O": -6.3}}, "notes": ["From the bottom up, the repeat's layers of atoms around the O are 5 Ru / 5 Ru / 5 Ru / 5 Ru / 1 O / 4 Ru + 1 O / 4 Ru + 1 O / 1 O / 5 Ru / 5 Ru / 5 Ru / 5 Ru, with 0.8, 1.5, 0.8, 0.9, 0.7, 0.8, 0.7, 0.9, 0.8, 1.5 and 0.8 Å between their mean heights. The plane there that the fewest bonds between the leads' atoms cross has 71% as many as in the lower crystal, counting a bond as fading from 2.72 to 3.04 Å.", "On parting, 2 Ru of the leads moved by over 1 Å (up to 2.8), and the work includes whatever that rebuilding gains.", "r²SCAN found moments of up to 0.6 μB in the stack, 1.2 μB in the lower half and 1.2 μB in the upper half, counting the slab's far faces.", "RPBE found moments of up to 0.4 μB in the lower half and 0.4 μB in the upper half, counting the slab's far faces."], "structure": {"about": "The relaxed slab. Its first 20 atoms and its next 20 are perfect crystal, which the lower and the upper lead continue.", "cell_A": [[6.8862, 0.0, 0.0], [3.1517, 8.369, 0.0], [0.0, 0.0, 36.0]], "atoms_A": [["Ru", 7.657, 7.532, 9.623], ["Ru", 7.143, 2.511, 9.623], ["Ru", 2.895, 5.858, 9.623], ["Ru", 2.381, 0.837, 9.623], ["Ru", 5.019, 4.185, 9.623], ["Ru", 7.4, 5.021, 8.842], ["Ru", 0.0, 0.0, 8.842], ["Ru", 2.638, 3.348, 8.842], ["Ru", 5.276, 6.695, 8.842], ["Ru", 4.762, 1.674, 8.842], ["Ru", 8.719, 6.695, 7.281], ["Ru", 1.319, 1.674, 7.281], ["Ru", 3.957, 5.021, 7.281], ["Ru", 3.443, 0.0, 7.281], ["Ru", 6.081, 3.348, 7.281], ["Ru", 1.576, 4.185, 6.5], ["Ru", 4.214, 7.532, 6.5], ["Ru", 3.7, 2.511, 6.5], ["Ru", 6.338, 5.858, 6.5], ["Ru", 5.824, 0.837, 6.5], ["Ru", 8.404, 4.21, 25.382], ["Ru", 4.156, 7.557, 25.382], ["Ru", 3.642, 2.536, 25.382], ["Ru", 6.28, 5.883, 25.382], ["Ru", 5.766, 0.862, 25.382], ["Ru", 8.661, 6.72, 26.162], ["Ru", 1.261, 1.699, 26.162], ["Ru", 3.899, 5.047, 26.162], ["Ru", 3.385, 0.025, 26.162], ["Ru", 6.023, 3.373, 26.162], ["Ru", 7.342, 5.047, 27.724], ["Ru", 6.829, 0.025, 27.724], ["Ru", 2.58, 3.373, 27.724], ["Ru", 5.218, 6.72, 27.724], ["Ru", 4.704, 1.699, 27.724], ["Ru", 7.599, 7.557, 28.504], ["Ru", 7.085, 2.536, 28.504], ["Ru", 2.837, 5.883, 28.504], ["Ru", 2.323, 0.862, 28.504], ["Ru", 4.961, 4.21, 28.504], ["Ru", 1.353, 1.611, 16.619], ["Ru", 1.581, 4.146, 15.898], ["Ru", 3.378, 0.063, 16.765], ["Ru", 3.602, 2.596, 16.045], ["Ru", 8.744, 6.666, 16.752], ["Ru", 4.235, 7.499, 15.887], ["Ru", 6.251, 5.915, 15.904], ["Ru", 3.876, 5.076, 16.774], ["Ru", 2.371, 0.858, 14.354], ["Ru", 4.926, 4.212, 14.307], ["Ru", 7.659, 7.534, 14.29], ["Ru", 7.211, 2.42, 14.286], ["Ru", 2.891, 5.834, 14.343], ["Ru", 5.299, 6.694, 13.578], ["Ru", 4.778, 1.686, 13.444], ["Ru", 7.394, 5.03, 13.558], ["Ru", 3.199, 8.318, 13.496], ["Ru", 2.581, 3.37, 13.54], ["Ru", 3.448, -0.001, 11.983], ["Ru", 6.094, 3.375, 11.929], ["Ru", 8.706, 6.696, 11.985], ["Ru", 1.32, 1.682, 11.988], ["Ru", 3.965, 5.025, 12.003], ["Ru", 6.331, 5.86, 11.183], ["Ru", 5.815, 0.842, 11.202], ["Ru", 1.581, 4.19, 11.187], ["Ru", 4.194, 7.542, 11.192], ["Ru", 3.706, 2.501, 11.203], ["Ru", 4.633, 1.788, 18.381], ["Ru", 7.343, 5.051, 18.38], ["Ru", 0.032, -0.005, 18.356], ["Ru", 2.589, 3.356, 18.311], ["Ru", 5.222, 6.742, 18.322], ["Ru", 4.914, 4.26, 19.175], ["Ru", 7.603, 7.552, 19.121], ["Ru", 7.069, 2.527, 19.227], ["Ru", 2.814, 5.885, 19.1], ["Ru", 2.378, 0.841, 19.131], ["Ru", 3.64, 2.529, 20.68], ["Ru", 6.292, 5.883, 20.679], ["Ru", 5.756, 0.838, 20.736], ["Ru", 8.394, 4.207, 20.684], ["Ru", 4.145, 7.559, 20.663], ["Ru", 3.914, 5.041, 21.464], ["Ru", 3.381, 0.02, 21.469], ["Ru", 6.028, 3.372, 21.459], ["Ru", 8.665, 6.721, 21.473], ["Ru", 1.256, 1.709, 21.459], ["Ru", 2.578, 3.375, 23.04], ["Ru", 5.215, 6.723, 23.044], ["Ru", 4.699, 1.705, 23.031], ["Ru", 7.341, 5.047, 23.031], ["Ru", 6.836, 0.021, 23.029], ["Ru", 2.833, 5.886, 23.817], ["Ru", 2.325, 0.859, 23.824], ["Ru", 4.954, 4.215, 23.824], ["Ru", 7.6, 7.556, 23.815], ["Ru", 7.085, 2.536, 23.821], ["O", 5.16, 0.021, 15.933], ["O", 5.424, 2.464, 15.21], ["O", 6.423, 1.75, 17.459], ["O", 6.685, 4.196, 16.736]]}, "run_times": ["r²SCAN relaxation of a bulk crystal, in our DFT code (2 atoms): 17 s on 16 vCPUs (Intel Xeon).", "r²SCAN relaxation of the bulk crystals on their common plane lattice, in our DFT code (2 atoms): 10 s on 16 vCPUs (AMD EPYC).", "search for the stack's forms with the learned potentials PET-MAD-XS and PET-MAD, 4 runs (102 atoms): 2,409 to 3,059 s each on 16 vCPUs (AMD EPYC).", "r²SCAN relaxation of the stack, in our DFT code, 12 runs (99 to 103 atoms): 388 to 1,319 s each on 16 vCPUs (AMD EPYC, AMD EPYC 9755, Intel Xeon, Intel Xeon 6975P-C).", "r²SCAN single point of a strained bulk crystal, in our DFT code (2 atoms): 23 s on 16 vCPUs (Intel Xeon Platinum 8488C).", "r²SCAN single point, in our DFT code, in which at least one calculation stopped for want of memory, 3 runs: 1,010 to 1,193 s each on 16 vCPUs (AMD EPYC 9755, Intel Xeon 6975P-C).", "r²SCAN single point, in our DFT code, 2 runs (102 atoms): 3,135 to 3,771 s each on 32 vCPUs (AMD EPYC, Intel Xeon).", "r²SCAN single point, in our DFT code (102 atoms): 211 s on one H100.", "search for the weakest cut with the learned potentials PET-MAD-XS and PET-MAD, 2 runs (102 atoms): 184 to 257 s each on 16 vCPUs (AMD EPYC).", "r²SCAN relaxation of one of the parted halves, in our DFT code, 14 runs (49 to 53 atoms): 101 to 952 s each on 16 vCPUs (AMD EPYC, Intel Xeon).", "r²SCAN single point, in our DFT code, 4 runs (51 atoms): 1,375 to 2,288 s each on 16 vCPUs (AMD EPYC).", "PBEsol relaxation of a bulk crystal, in our DFT code (2 atoms): 8 s on 16 vCPUs (AMD EPYC).", "PBEsol single point, in our DFT code, 2 runs (51 atoms): 355 to 370 s each on 16 vCPUs (Intel Xeon).", "RPBE relaxation of a bulk crystal, in our DFT code (2 atoms): 12 s on 16 vCPUs (AMD EPYC).", "RPBE single point, in our DFT code, 2 runs (51 atoms): 730 to 1,021 s each on 16 vCPUs (Intel Xeon).", "PBEsol single point, in our DFT code (102 atoms): 366 s on 32 vCPUs (AMD EPYC).", "RPBE single point, in our DFT code (102 atoms): 1,226 s on 32 vCPUs (AMD EPYC).", "r²SCAN transmission in our DFT code, 3 runs (192 atoms): 1,328 to 2,057 s each on 32 vCPUs (AMD EPYC, Intel Xeon).", "PBEsol transmission in our DFT code (192 atoms): 93 s on one H100.", "LAK transmission in our DFT code (192 atoms): 4,207 s on 32 vCPUs (Intel Xeon)."]}